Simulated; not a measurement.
{"formula": "MgCdTe2", "space_group": "R3m", "property": "point defect", "of": {"defect": "Te vacancy", "site": ["Te", "3a", 0, 0, 0.8755]}, "method": {"name": "DD-RSH-CAM supercell at one k-point, with the atoms held where r²SCAN+rVV10 left them after a search in PBEsol, and corrected for its size", "program": "VASP 6.6.1, with our DFT code for the band gap and the permittivities, and pydefect 0.10.1 for the correction", "known_error": "Seven anion vacancies' levels were 0.2 eV from measured ones on average."}, "notes": ["Charges from +2 to −4 were calculated, in a supercell of 48 atoms whose images lie 12.1 Å apart. There, at one mean-value k-point, away from Γ, VASP relaxed 20 defect structures with PBEsol, and then, with r²SCAN+rVV10, the best at each charge that the defect held. A relaxation stops, often at its first step in the second functional, once it is predicted to gain under 4 meV more in the first or 8 meV in the second, and that gain is counted. One that runs out of steps may have up to 50 meV left. The size correction (after Kumagai and Oba) uses a static permittivity of 8.6 to 8.7 by axis. Of two sites it is on the one that is lowest at a charge of +2, by 0.30 eV in PBEsol. Its other charges were started only there, and on another site its levels may differ.", "VASP then ran DD-RSH-CAM on seven of the defect's structures and on the perfect cell, with the atoms held. Those are the states that were stable in r²SCAN or might become so, and the hybrid hasn't tested any other charge. The valence-band top is the perfect cell's highest level, moved by r²SCAN's step from its k-point to the true top, and the gap of 2.8 eV is DD-RSH-CAM's by our DFT code. These values leave out spin–orbit coupling, which narrows the ground state's gap by 0.26 eV. DD-RSH-CAM's share of exact exchange falls from 100% at short range to 16% at long range, which is the inverse of the crystal's electronic permittivity, and is half way between at 0.4 Å.", "Only the nearest neighbours are listed, so longer bonds may be left out.", "The remaining notes are on the crystal's structure and ground state.", "The gap in r²SCAN+rVV10 is typically 20 to 30% too narrow, by our tests.", "With spin–orbit coupling a gap in r²SCAN+rVV10 is usually too narrow, so it needn't be nearer the real one than the gap without."], "caution": "Some of these results are doubtful; see the notes after them.", "values": {"host_band_gap_eV": 2.77, "stable_charges": [2, 0, -1, -2], "transition_levels": [{"charges": "+2/0", "above_valence_band_eV": 1.47, "below_conduction_band_eV": 1.3}, {"charges": "0/-1", "above_valence_band_eV": 2.24, "below_conduction_band_eV": 0.53}, {"charges": "-1/-2", "above_valence_band_eV": 2.29, "below_conduction_band_eV": 0.47}]}, "structure": {"cell": {"a": 4.585, "c": 22.399}, "sites": [["Mg", "3a", 0, 0, 0], ["Cd", "3a", 0, 0, 0.4986], ["Te", "3a", 0, 0, 0.3725], ["Te", "3a", 0, 0, 0.8755]], "relaxed_in": "r²SCAN+rVV10", "starting_structure": "a calculated one from the Alexandria database"}, "ground_state": {"method": "r²SCAN+rVV10", "program": "our DFT code", "energy_above_hull_meV_per_atom": 2, "magnetic_order": "none"}, "notes_on_the_results": {"notes": ["As the Fermi level rises through the gap, the defect's charge goes from +2 to 0, then −1, then −2. (+2/0) lies 1.47 eV above the valence-band top and 1.30 eV below the conduction-band bottom. It takes more than one electron at once (negative U), and there the charge +1 lies 0.41 eV higher. (0/−1) lies 2.24 eV above the valence-band top and 0.53 eV below the conduction-band bottom. (−1/−2) lies 2.29 eV above the valence-band top and 0.47 eV below the conduction-band bottom.", "Counting from the valence-band top, the study from r²SCAN+rVV10's energies, in HSE06's gap of 2.2 eV, has (+2/0) at 1.05 eV; (0/−1) at 1.75 eV; (−1/−2) at 1.89 eV. That puts (+2/0) 1.17 eV, (0/−1) 0.47 eV and (−1/−2) 0.33 eV below HSE06's conduction-band bottom.", "At a charge of +2, its nearest Mg (at first 2.79 Å away) moves about 0.7 Å outwards, and its 3 nearest Cd (at first 2.82 Å away) move about 0.7 Å outwards. At a charge of 0, its nearest Mg (at first 2.79 Å away) moves about 0.2 Å outwards, and its 3 nearest Cd (at first 2.82 Å away) move by up to 0.5 Å outwards and 0.8 Å inwards. At a charge of −1, with one unpaired electron and 48% of the atoms' spin on two Cd, one Cd atom nearby moves 1.2 Å towards the site, and then has 2 Cd at 2.96 to 3.00 Å, 3 Te at 3.04 to 3.16 Å and 1 Mg at 3.58 Å, while 2 other Cd atoms move 0.6 to 0.7 Å towards the site. At a charge of −2, one Cd atom nearby moves 1.2 Å towards the site, and then has 2 Cd at 2.77 to 3.22 Å and 3 Te at 3.07 to 3.29 Å, while 2 other Cd atoms move 0.7 to 1.2 Å towards the site.", "The charge −1 is stable by only 0.02 eV, which is within this method's error, so it may not be stable at all."]}, "run_times": {"this_property": ["Our DFT code, r²SCAN DFPT permittivity and Born charges with their ground state (4 atoms, 108 k-points, 500-point k-mesh for the density and further k-points of its own for the field's response): 60 s on 4 vCPUs (AMD EPYC).", "Our DFT code, RPA@r²SCAN dielectric matrix at one q-point with its ground state (4 atoms, 4 k-points, 1,220 empty bands, 150 eV screening cutoff): 10 s on 16 vCPUs (AMD EPYC).", "Our DFT code, DD-RSH-CAM single point (4 atoms, 64 k-points): 24 s on 16 vCPUs (AMD EPYC).", "Our DFT code, r²SCAN single point, 2 runs (4 atoms): 4 s (64 k-points) and 8 s (256 k-points) on 4 vCPUs (AMD EPYC).", "Our DFT code, r²SCAN single point with band energies, 3 runs (4 atoms): from 4 s (196 k-points, bands at 4 k-points) to 11 s (64 k-points, bands at 68 k-points) on 4 vCPUs (AMD EPYC), summing to 20 s.", "Our DFT code, HSE06 single point (4 atoms, 64 k-points): 15 s on 16 vCPUs (AMD EPYC).", "Our DFT code, r²SCAN DFPT Γ-point phonons, permittivity and Born charges with their ground state (4 atoms, 108 k-points, 500-point k-mesh for the density and further k-points of its own for the field's response): 48 s on 4 vCPUs (AMD EPYC).", "pydefect, finite-size charge corrections, 35 runs: 2 to 3 s each on 4 vCPUs, summing to 78 s.", "Its runs, timed or not, include those on the perfect crystal, and the semilocal search for the defect's structures."]}}